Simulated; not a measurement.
{"material": "Os(0001) on PdCoO₂(01−12) (delafossite structure)", "family": "metal films on metallic oxides", "design": {"metal": "Os(0001)", "substrate": "PdCoO2(01-12)"}, "interface": "Os(0001) on PdCoO₂(01−12) (delafossite structure)", "metal_structure": "hcp", "model": "A clean film on a clean face, at 0 K. It is strained to a common cell with at least six of its atoms to a layer, and never to a smaller one or a multiple of that, even where the two lattices match, so it usually meets the face at many different sites. The work of adhesion is the work to part them, or twice the metal's surface energy if that is less. The contact angle follows from it by the Young–Dupré equation.", "method": "r²SCAN+rVV10 with PAW at 450 eV, in the DFT code. The learned potential PET-MAD searched for the face's reconstruction and the film's placing, and DFT relaxed the lowest that it found, with the ceramic's lower half held and the film's outer layers rigid. There is no dipole correction. Each material's crystal and surface energy, and an insulator's band edges, were calculated once beforehand, and aren't among this design's timed runs.", "check_against_measurements": {"summary": "No measurement of wetting was found for these crystals, so the values are unchecked. On insulating oxides and halides, the same method's changes were 0.73 J/m² off, against 0.84 for predicting none.", "properties": {}}, "known_limit": "The work to part is the strained film's, while the metal's surface energy is the unstrained one. The contact angle, the cap on the work of adhesion and any interface energy therefore mix the two, and may be biased where the strain changes the film's area by over 5%, as it does in this cell. The size of that bias wasn't calculated. There is no Hubbard U, and no spin unless the metal is a magnet, so the oxide's metal ions at the cut face may be poorly described.", "work_of_adhesion_J_per_m2": 2.45, "work_to_part_J_per_m2": 2.45, "work_to_part_before_sides_relax_J_per_m2": 2.85, "work_to_part_by_PET_MAD_J_per_m2": 1.9, "contact_angle_degrees": 109, "metal_surface_energy_J_per_m2": 3.64, "ceramic_surface_energy_mean_of_both_faces_J_per_m2": 1.72, "first_layer_above_highest_ceramic_atom_angstrom": 1.96, "first_layer_to_nearest_ceramic_atom": {"Os–O": {"least_angstrom": 2.02, "mean_angstrom": 2.7}, "Os–Co": {"least_angstrom": 2.5, "mean_angstrom": 3.13}, "Os–Pd": {"least_angstrom": 2.64, "mean_angstrom": 3.16}}, "in_the_top_angstrom_of_a_cell_of_the_bare_face": "2 O, 1 Co and 1 Pd", "area_angstrom2": 69.0, "film_principal_strains": [-0.0449, -0.0681], "angle_as_laid_between_film_shortest_in_plane_bond_and_face_shortest_repeat_degrees": 23.5, "k_mesh": [4, 3, 1], "crystals": ["PdCoO₂ is indexed in R-3m, with a = 2.814 Å, c = 17.721 Å, as DFT relaxed it. It started from the Materials Project's entry mp-18919, which PET-MAD relaxed first."], "structure_relaxed_by_PET_MAD": {"cell_angstrom": [[2.814, 6.126, 0.0], [-8.441, 6.126, 0.0], [0.0, 0.0, 27.727]], "elements": ["O", "O", "O", "O", "Co", "Co", "Co", "Co", "Pd", "Pd", "Pd", "Pd", "O", "O", "O", "O", "O", "O", "O", "O", "Co", "Co", "Co", "Co", "Pd", "Pd", "Pd", "Pd", "O", "O", "O", "O", "O", "O", "O", "O", "Co", "Co", "Co", "Co", "Pd", "Pd", "Pd", "Pd", "O", "O", "O", "O", "O", "O", "O", "O", "Co", "Co", "Co", "Co", "Pd", "Pd", "Pd", "Pd", "O", "O", "O", "O", "Os", "Os", "Os", "Os", "Os", "Os", "Os", "Os", "Os", "Os", "Os", "Os", "Os", "Os", "Os", "Os", "Os", "Os", "Os", "Os", "Os", "Os", "Os", "Os", "Os", "Os", "Os", "Os", "Os", "Os", "Os", "Os", "Os", "Os", "Os", "Os", "Os", "Os", "Os", "Os", "Os", "Os", "Os", "Os", "Os", "Os", "Os", "Os"], "positions_angstrom": [[-5.628, 9.313, 5.5], [-2.814, 9.313, 5.5], [-0.0, 3.186, 5.5], [-2.814, 3.186, 5.5], [-4.221, 10.366, 6.032], [-4.221, 4.24, 6.032], [1.406, 4.24, 6.032], [-1.407, 4.24, 6.032], [-5.628, 7.431, 6.061], [-2.814, 7.431, 6.061], [-0.001, 1.305, 6.061], [-0.001, 7.431, 6.061], [-5.628, 11.585, 6.496], [-5.628, 5.458, 6.496], [-0.0, 5.458, 6.496], [-2.814, 5.458, 6.496], [-4.221, 9.984, 7.834], [-4.221, 3.857, 7.834], [1.407, 3.857, 7.834], [-1.407, 3.857, 7.834], [-5.628, 11.128, 8.335], [-5.628, 5.002, 8.335], [-0.0, 5.002, 8.335], [-2.814, 5.002, 8.335], [-4.221, 8.062, 8.358], [-1.407, 8.062, 8.358], [-7.035, 8.062, 8.358], [-1.407, 1.936, 8.358], [-4.221, 6.143, 8.875], [-1.407, 6.143, 8.875], [-7.034, 6.143, 8.875], [1.407, 6.143, 8.875], [-5.616, 10.654, 10.176], [-5.62, 4.539, 10.186], [-0.004, 4.516, 10.164], [-2.826, 4.528, 10.178], [-7.024, 5.671, 10.722], [-4.223, 5.686, 10.73], [1.406, 5.649, 10.698], [-1.415, 5.654, 10.704], [-5.615, 8.73, 10.702], [-2.809, 8.74, 10.729], [0.002, 2.585, 10.69], [-2.828, 2.598, 10.695], [-5.627, 6.827, 11.246], [-2.803, 6.811, 11.263], [-0.001, 0.662, 11.242], [-0.008, 6.787, 11.218], [-7.012, 5.201, 12.572], [-4.22, 5.251, 12.586], [1.39, 5.133, 12.507], [-1.412, 5.163, 12.53], [-5.636, 6.341, 13.176], [-2.761, 6.328, 13.129], [-0.034, 0.125, 13.094], [-0.007, 6.271, 13.067], [-4.216, 9.397, 13.126], [-4.196, 3.333, 13.081], [1.381, 3.224, 13.058], [-1.414, 3.225, 13.038], [-4.145, 7.434, 13.648], [-1.321, 7.511, 13.567], [-7.148, 7.426, 13.639], [-1.441, 1.243, 13.502], [1.363, 9.146, 15.686], [1.148, 6.602, 15.344], [3.695, 10.163, 15.657], [-0.719, 10.647, 15.637], [-1.014, 8.092, 15.569], [1.615, 11.665, 15.648], [-2.868, 12.163, 15.675], [-3.086, 9.653, 15.643], [-0.581, 13.204, 15.575], [-4.906, 13.734, 15.648], [-5.212, 11.156, 15.604], [-2.614, 14.779, 15.718], [0.735, 10.474, 17.818], [0.49, 7.905, 17.771], [3.08, 11.505, 17.834], [-1.374, 12.006, 17.802], [-1.603, 9.45, 17.801], [0.961, 13.032, 17.76], [-3.493, 13.535, 17.83], [-3.727, 10.98, 17.833], [-1.137, 14.561, 17.819], [2.84, 8.939, 17.813], [-5.843, 12.519, 17.759], [-3.261, 16.104, 17.809], [1.359, 9.118, 20.071], [1.125, 6.566, 20.071], [3.704, 10.139, 20.071], [-0.751, 10.65, 20.071], [-0.986, 8.097, 20.071], [1.594, 11.671, 20.071], [-2.861, 12.181, 20.071], [-3.096, 9.629, 20.071], [-0.517, 13.202, 20.071], [-4.972, 13.713, 20.071], [-5.206, 11.16, 20.071], [-2.627, 14.734, 20.071], [0.734, 10.48, 22.227], [0.499, 7.927, 22.227], [3.079, 11.501, 22.227], [-1.376, 12.011, 22.227], [-1.611, 9.459, 22.227], [0.968, 13.032, 22.227], [-3.487, 13.543, 22.227], [-3.721, 10.99, 22.227], [-1.142, 14.564, 22.227], [2.844, 8.948, 22.227], [-5.831, 12.522, 22.227], [-3.252, 16.096, 22.227]]}, "structure_relaxed_by_DFT": {"cell_angstrom": [[2.814, 6.126, 0.0], [-8.441, 6.126, 0.0], [0.0, 0.0, 27.727]], "elements": ["O", "O", "O", "O", "Co", "Co", "Co", "Co", "Pd", "Pd", "Pd", "Pd", "O", "O", "O", "O", "O", "O", "O", "O", "Co", "Co", "Co", "Co", "Pd", "Pd", "Pd", "Pd", "O", "O", "O", "O", "O", "O", "O", "O", "Co", "Co", "Co", "Co", "Pd", "Pd", "Pd", "Pd", "O", "O", "O", "O", "O", "O", "O", "O", "Co", "Co", "Co", "Co", "Pd", "Pd", "Pd", "Pd", "O", "O", "O", "O", "Os", "Os", "Os", "Os", "Os", "Os", "Os", "Os", "Os", "Os", "Os", "Os", "Os", "Os", "Os", "Os", "Os", "Os", "Os", "Os", "Os", "Os", "Os", "Os", "Os", "Os", "Os", "Os", "Os", "Os", "Os", "Os", "Os", "Os", "Os", "Os", "Os", "Os", "Os", "Os", "Os", "Os", "Os", "Os", "Os", "Os", "Os", "Os"], "positions_angstrom": [[-5.628, 9.313, 5.5], [-2.814, 9.313, 5.5], [-0.0, 3.186, 5.5], [-2.814, 3.186, 5.5], [-4.221, 10.366, 6.032], [-4.221, 4.24, 6.032], [1.406, 4.24, 6.032], [-1.407, 4.24, 6.032], [-5.628, 7.431, 6.061], [-2.814, 7.431, 6.061], [-0.001, 1.305, 6.061], [-0.001, 7.431, 6.061], [-5.628, 11.585, 6.496], [-5.628, 5.458, 6.496], [-0.0, 5.458, 6.496], [-2.814, 5.458, 6.496], [-4.221, 9.984, 7.834], [-4.221, 3.857, 7.834], [1.407, 3.857, 7.834], [-1.407, 3.857, 7.834], [-5.628, 11.128, 8.335], [-5.628, 5.002, 8.335], [-0.0, 5.002, 8.335], [-2.814, 5.002, 8.335], [-4.221, 8.062, 8.358], [-1.407, 8.062, 8.358], [-7.035, 8.062, 8.358], [-1.407, 1.936, 8.358], [-4.221, 6.143, 8.875], [-1.407, 6.143, 8.875], [-7.034, 6.143, 8.875], [1.407, 6.143, 8.875], [-5.617, 10.641, 10.17], [-5.622, 4.527, 10.179], [-0.004, 4.502, 10.159], [-2.823, 4.516, 10.172], [-7.025, 5.662, 10.713], [-4.223, 5.676, 10.717], [1.408, 5.64, 10.687], [-1.412, 5.645, 10.696], [-5.617, 8.713, 10.68], [-2.812, 8.729, 10.714], [0.004, 2.57, 10.674], [-2.826, 2.583, 10.678], [-5.626, 6.815, 11.222], [-2.803, 6.802, 11.238], [-0.003, 0.652, 11.227], [-0.005, 6.779, 11.201], [-7.012, 5.178, 12.556], [-4.219, 5.233, 12.568], [1.393, 5.112, 12.488], [-1.413, 5.136, 12.514], [-5.638, 6.337, 13.164], [-2.762, 6.306, 13.106], [-0.029, 0.102, 13.086], [-0.006, 6.25, 13.049], [-4.204, 9.371, 13.091], [-4.184, 3.306, 13.026], [1.362, 3.205, 13.008], [-1.414, 3.19, 12.992], [-4.131, 7.436, 13.619], [-1.316, 7.503, 13.528], [-7.158, 7.431, 13.598], [-1.44, 1.224, 13.501], [1.36, 9.14, 15.629], [1.15, 6.584, 15.355], [3.695, 10.153, 15.59], [-0.728, 10.646, 15.572], [-1.015, 8.094, 15.528], [1.612, 11.672, 15.608], [-2.865, 12.161, 15.642], [-3.09, 9.65, 15.572], [-0.569, 13.2, 15.554], [-4.909, 13.714, 15.612], [-5.221, 11.17, 15.569], [-2.611, 14.782, 15.663], [0.737, 10.478, 17.74], [0.498, 7.916, 17.759], [3.085, 11.509, 17.769], [-1.366, 12.006, 17.762], [-1.6, 9.457, 17.747], [0.974, 13.032, 17.728], [-3.484, 13.536, 17.792], [-3.72, 10.983, 17.78], [-1.135, 14.562, 17.771], [2.837, 8.948, 17.762], [-5.834, 12.514, 17.751], [-3.257, 16.102, 17.753], [1.364, 9.126, 19.981], [1.13, 6.573, 19.981], [3.709, 10.147, 19.981], [-0.746, 10.657, 19.981], [-0.98, 8.104, 19.981], [1.599, 11.678, 19.981], [-2.856, 12.189, 19.981], [-3.091, 9.636, 19.981], [-0.511, 13.21, 19.981], [-4.966, 13.72, 19.981], [-5.201, 11.168, 19.981], [-2.622, 14.741, 19.981], [0.739, 10.487, 22.137], [0.505, 7.934, 22.137], [3.084, 11.508, 22.137], [-1.371, 12.019, 22.137], [-1.606, 9.466, 22.137], [0.974, 13.04, 22.137], [-3.481, 13.55, 22.137], [-3.716, 10.998, 22.137], [-1.137, 14.571, 22.137], [2.849, 8.955, 22.137], [-5.826, 12.529, 22.137], [-3.247, 16.103, 22.137]]}, "run_times": ["search of a film's placings with PET-MAD (112 atoms): 70 s on 16 vCPUs (AMD EPYC).", "r²SCAN+rVV10 relaxation of a slab, 5 runs (48 to 112 atoms): 45 to 607 s each on 16 vCPUs (AMD EPYC, Intel Xeon)."]}